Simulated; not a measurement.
{"series": "H replaced by X (6.5 per nm², or 1 for each (1×1) cell of the unreconstructed face), on Si₀.₅Ge₀.₅(100)-(2×1), with one H on each dimer atom", "what_changes": "the halogen X", "about": "These values are gathered from the members' own records, and the series may have further members that aren't given here. A pair of members is compared in the methods that have both. The methods disagree on it if two put it in opposite orders, each by more than any stated margin, and it's otherwise too close to tell if one is within that margin. Signs are counted likewise. A percentage is null where the mean size is within the margin. Agreement between methods doesn't show that they're right.", "quantities": [{"quantity": "the mean energy of H(surface) + HX(g) → X(surface) + H₂(g), in eV", "methods_and_checks": ["r²SCAN+rVV10, on the lowest structures that a search on learned potentials and DFT's relaxations found. A mean or a change counts from the starting surface. RPBE, rev-vdW-DF2 and HSE06 are single points on the r²SCAN+rVV10 structures and lattice, and of those only rev-vdW-DF2 has dispersion. The cell keeps the untreated lattice, so a modified layer can be strained. Energies have no zero-point, thermal or spin–orbit terms, and none is a barrier. Against measurements, r²SCAN+rVV10 overbound atoms on metals by a mean 12% of their bonds (28% for halogens), where RPBE erred by 5%, and its shifts of levels were off by 38%. Both missed our marks. No binding energy was checked on a semiconductor."], "members": [{"member": "F", "note": "Back bonds broken in the cell, besides those of the atoms that were exchanged: 12. Added atoms that lie beneath a neighbour: 0. Atoms other than H, N, O, S and halogens that lie over 1.2 Å from the starting places that they best match: 2 Ge (up to 5.2 Å) and 3 Si (up to 4.8 Å; 1 lifted by over 1.5 Å, and at most 2.1). New bonds among the surface's own atoms: 4 Ge–Ge, 3 Si–Si and 3 Ge–Si.", "r²SCAN+rVV10": -0.91, "RPBE": -0.81, "rev-vdW-DF2": -0.94, "HSE06": -0.7}, {"member": "Cl", "note": "The added atoms lie on the surface, and break none of its back bonds.", "r²SCAN+rVV10": -0.71, "RPBE": -0.5, "rev-vdW-DF2": -0.72, "HSE06": -0.5}, {"member": "Br", "note": "The added atoms lie on the surface, and break none of its back bonds.", "r²SCAN+rVV10": -0.83, "RPBE": -0.56, "rev-vdW-DF2": -0.83, "HSE06": -0.59}, {"member": "I", "note": "The added atoms lie on the surface, and break none of its back bonds.", "r²SCAN+rVV10": -0.85, "RPBE": -0.46, "rev-vdW-DF2": -0.86, "HSE06": -0.56}], "agreement": {"margin": 0.03, "all methods": {"on_each_member's_sign": {"agree": 4, "disagree": 0}, "on_each_pair's_order": {"agree": 4, "disagree": 1, "too_close_to_tell": 1}}, "RPBE against r²SCAN+rVV10": {"on_each_member's_sign": {"agree": 4, "disagree": 0}, "on_each_pair's_order": {"agree": 4, "disagree": 1, "too_close_to_tell": 1}, "mean_difference": 0.242, "mean_absolute_difference_as_percent_of_the_mean_size": 29.4, "mean_absolute_difference_in_changes_between_members_as_percent_of_their_mean_size": 150.0}, "rev-vdW-DF2 against r²SCAN+rVV10": {"on_each_member's_sign": {"agree": 4, "disagree": 0}, "on_each_pair's_order": {"agree": 5, "disagree": 0, "too_close_to_tell": 1}, "mean_difference": -0.0125, "mean_absolute_difference_as_percent_of_the_mean_size": 1.5, "mean_absolute_difference_in_changes_between_members_as_percent_of_their_mean_size": 14.5}, "HSE06 against r²SCAN+rVV10": {"on_each_member's_sign": {"agree": 4, "disagree": 0}, "on_each_pair's_order": {"agree": 5, "disagree": 0, "too_close_to_tell": 1}, "mean_difference": 0.237, "mean_absolute_difference_as_percent_of_the_mean_size": 28.8, "mean_absolute_difference_in_changes_between_members_as_percent_of_their_mean_size": 43.5}}}, {"quantity": "the rise of the vacuum level over the slab's inside, in eV", "methods_and_checks": [{"for": ["F"], "about": "r²SCAN+rVV10, on the lowest structures that a search on learned potentials and DFT's relaxations found. A mean or a change counts from the starting surface. RPBE, rev-vdW-DF2 and HSE06 are single points on the r²SCAN+rVV10 structures and lattice, and of those only rev-vdW-DF2 has dispersion. The cell keeps the untreated lattice, so a modified layer can be strained. Energies have no zero-point, thermal or spin–orbit terms, and none is a barrier. Against measurements, r²SCAN+rVV10 overbound atoms on metals by a mean 12% of their bonds (28% for halogens), where RPBE erred by 5%, and its shifts of levels were off by 38%. Both missed our marks. No binding energy was checked on a semiconductor. A rebuilt layer's shift of levels depends on the structure that its search ended in, which all the methods share. In 76 such layers a second search moved it by a mean 22% (0.24 eV) in r²SCAN+rVV10, and by up to 2 eV, with a change of sign. It moved 78 plain overlayers' shifts by a mean 4%, and seven of those by 0.05 to 0.5 eV."}, {"for": ["Cl", "Br", "I"], "about": "r²SCAN+rVV10, on the lowest structures that a search on learned potentials and DFT's relaxations found. A mean or a change counts from the starting surface. RPBE, rev-vdW-DF2 and HSE06 are single points on the r²SCAN+rVV10 structures and lattice, and of those only rev-vdW-DF2 has dispersion. The cell keeps the untreated lattice, so a modified layer can be strained. Energies have no zero-point, thermal or spin–orbit terms, and none is a barrier. Against measurements, r²SCAN+rVV10 overbound atoms on metals by a mean 12% of their bonds (28% for halogens), where RPBE erred by 5%, and its shifts of levels were off by 38%. Both missed our marks. No binding energy was checked on a semiconductor."}], "members": [{"member": "F", "r²SCAN+rVV10": 1.21, "RPBE": 1.1, "rev-vdW-DF2": 1.14, "HSE06": 1.27}, {"member": "Cl", "r²SCAN+rVV10": 1.35, "RPBE": 1.27, "rev-vdW-DF2": 1.28, "HSE06": 1.44}, {"member": "Br", "r²SCAN+rVV10": 1.07, "RPBE": 0.96, "rev-vdW-DF2": 0.97, "HSE06": 1.13}, {"member": "I", "r²SCAN+rVV10": 0.72, "RPBE": 0.61, "rev-vdW-DF2": 0.63, "HSE06": 0.77}], "agreement": {"margin": 0.03, "all methods": {"on_each_member's_sign": {"agree": 4, "disagree": 0}, "on_each_pair's_order": {"agree": 6, "disagree": 0}}, "RPBE against r²SCAN+rVV10": {"on_each_member's_sign": {"agree": 4, "disagree": 0}, "on_each_pair's_order": {"agree": 6, "disagree": 0}, "mean_difference": -0.103, "mean_absolute_difference_as_percent_of_the_mean_size": 9.4, "mean_absolute_difference_in_changes_between_members_as_percent_of_their_mean_size": 4.4}, "rev-vdW-DF2 against r²SCAN+rVV10": {"on_each_member's_sign": {"agree": 4, "disagree": 0}, "on_each_pair's_order": {"agree": 6, "disagree": 0}, "mean_difference": -0.0825, "mean_absolute_difference_as_percent_of_the_mean_size": 7.6, "mean_absolute_difference_in_changes_between_members_as_percent_of_their_mean_size": 5.4}, "HSE06 against r²SCAN+rVV10": {"on_each_member's_sign": {"agree": 4, "disagree": 0}, "on_each_pair's_order": {"agree": 6, "disagree": 0}, "mean_difference": 0.065, "mean_absolute_difference_as_percent_of_the_mean_size": 6.0, "mean_absolute_difference_in_changes_between_members_as_percent_of_their_mean_size": 5.9}}}, {"quantity": "the energy to take off SiX₄(g), in eV", "methods_and_checks": ["r²SCAN+rVV10. Each value is one local removal from the lowest structure that a search found, with ligands from within 5 Å. What stays behind was only relaxed, so a value is an upper bound, and can jump by several eV between members with the atom that was within reach and how well its hole heals. All the methods share those structures, so their agreement doesn't make such a jump a trend in etching. None has been checked against a measurement. RPBE, rev-vdW-DF2 and HSE06 are single points on the r²SCAN+rVV10 structures and lattice, and of those only rev-vdW-DF2 has dispersion. The cell keeps the untreated lattice, so a modified layer can be strained. Energies have no zero-point, thermal or spin–orbit terms, and none is a barrier."], "members": [{"member": "F", "note": "Bonds cut: 1 Ge–Si and 1 Si–F. It had 3 of its 4 ligands, and took 1 from other atoms.", "r²SCAN+rVV10": 1.7, "RPBE": 1.31, "rev-vdW-DF2": 1.68, "HSE06": 1.55}, {"member": "Cl", "note": "Bonds cut: 3 Ge–Si and 3 Ge–Cl. It had 1 of its 4 ligands, and took 3 from other atoms.", "r²SCAN+rVV10": 3.44, "RPBE": 1.58, "rev-vdW-DF2": 2.67, "HSE06": 2.82}, {"member": "Br", "note": "Bonds cut: 3 Ge–Si and 3 Ge–Br. It had 1 of its 4 ligands, and took 3 from other atoms.", "r²SCAN+rVV10": 4.16, "RPBE": 1.84, "rev-vdW-DF2": 3.31, "HSE06": 3.35}, {"member": "I", "note": "Bonds cut: 3 Ge–Si and 3 Ge–I. It had 1 of its 4 ligands, and took 3 from other atoms.", "r²SCAN+rVV10": 4.49, "RPBE": 1.4, "rev-vdW-DF2": 3.59, "HSE06": 3.3}], "agreement": {"margin": 0.03, "all methods": {"on_each_member's_sign": {"agree": 4, "disagree": 0}, "on_each_pair's_order": {"agree": 4, "disagree": 2}}, "RPBE against r²SCAN+rVV10": {"on_each_member's_sign": {"agree": 4, "disagree": 0}, "on_each_pair's_order": {"agree": 4, "disagree": 2}, "mean_difference": -1.92, "mean_absolute_difference_as_percent_of_the_mean_size": 55.5, "mean_absolute_difference_in_changes_between_members_as_percent_of_their_mean_size": 94.2}, "rev-vdW-DF2 against r²SCAN+rVV10": {"on_each_member's_sign": {"agree": 4, "disagree": 0}, "on_each_pair's_order": {"agree": 6, "disagree": 0}, "mean_difference": -0.635, "mean_absolute_difference_as_percent_of_the_mean_size": 18.4, "mean_absolute_difference_in_changes_between_members_as_percent_of_their_mean_size": 29.9}, "HSE06 against r²SCAN+rVV10": {"on_each_member's_sign": {"agree": 4, "disagree": 0}, "on_each_pair's_order": {"agree": 5, "disagree": 1}, "mean_difference": -0.693, "mean_absolute_difference_as_percent_of_the_mean_size": 20.1, "mean_absolute_difference_in_changes_between_members_as_percent_of_their_mean_size": 36.4}}}, {"quantity": "the energy to take off GeX₄(g), in eV", "methods_and_checks": ["r²SCAN+rVV10. Each value is one local removal from the lowest structure that a search found, with ligands from within 5 Å. What stays behind was only relaxed, so a value is an upper bound, and can jump by several eV between members with the atom that was within reach and how well its hole heals. All the methods share those structures, so their agreement doesn't make such a jump a trend in etching. None has been checked against a measurement. RPBE, rev-vdW-DF2 and HSE06 are single points on the r²SCAN+rVV10 structures and lattice, and of those only rev-vdW-DF2 has dispersion. The cell keeps the untreated lattice, so a modified layer can be strained. Energies have no zero-point, thermal or spin–orbit terms, and none is a barrier."], "members": [{"member": "F", "note": "Bonds cut: 1 Ge–Ge, 3 Ge–Si and 4 Si–F. It had none of its 4 ligands, and took 4 from other atoms.", "r²SCAN+rVV10": 6.19, "RPBE": 5.21, "rev-vdW-DF2": 5.85, "HSE06": 5.86}, {"member": "Cl", "note": "Bonds cut: 2 Ge–Ge, 1 Ge–Si and 3 Si–Cl. It had 1 of its 4 ligands, and took 3 from other atoms. With the rest in its lowest known form it would be 5.35 eV in r²SCAN+rVV10.", "r²SCAN+rVV10": 7.02, "RPBE": 5.11, "rev-vdW-DF2": 6.21, "HSE06": 6.33}, {"member": "Br", "note": "Bonds cut: 2 Ge–Ge, 1 Ge–Si and 3 Si–Br. It had 1 of its 4 ligands, and took 3 from other atoms. With the rest in its lowest known form it would be 5.58 eV in r²SCAN+rVV10.", "r²SCAN+rVV10": 6.9, "RPBE": 4.57, "rev-vdW-DF2": 6.01, "HSE06": 6.04}, {"member": "I", "note": "Bonds cut: 2 Ge–Ge, 1 Ge–Si, 2 Si–I and 1 Ge–I. It had 1 of its 4 ligands, and took 3 from other atoms.", "r²SCAN+rVV10": 6.2, "RPBE": 3.15, "rev-vdW-DF2": 5.22, "HSE06": 5.14}], "agreement": {"margin": 0.03, "all methods": {"on_each_member's_sign": {"agree": 4, "disagree": 0}, "on_each_pair's_order": {"agree": 3, "disagree": 2, "too_close_to_tell": 1}}, "RPBE against r²SCAN+rVV10": {"on_each_member's_sign": {"agree": 4, "disagree": 0}, "on_each_pair's_order": {"agree": 3, "disagree": 2, "too_close_to_tell": 1}, "mean_difference": -2.07, "mean_absolute_difference_as_percent_of_the_mean_size": 31.4, "mean_absolute_difference_in_changes_between_members_as_percent_of_their_mean_size": 207.8}, "rev-vdW-DF2 against r²SCAN+rVV10": {"on_each_member's_sign": {"agree": 4, "disagree": 0}, "on_each_pair's_order": {"agree": 5, "disagree": 0, "too_close_to_tell": 1}, "mean_difference": -0.755, "mean_absolute_difference_as_percent_of_the_mean_size": 11.5, "mean_absolute_difference_in_changes_between_members_as_percent_of_their_mean_size": 62.7}, "HSE06 against r²SCAN+rVV10": {"on_each_member's_sign": {"agree": 4, "disagree": 0}, "on_each_pair's_order": {"agree": 5, "disagree": 0, "too_close_to_tell": 1}, "mean_difference": -0.735, "mean_absolute_difference_as_percent_of_the_mean_size": 11.2, "mean_absolute_difference_in_changes_between_members_as_percent_of_their_mean_size": 74.0}}}, {"quantity": "the energy to take off SiX(g), in eV", "methods_and_checks": ["r²SCAN+rVV10. Each value is one local removal from the lowest structure that a search found, with ligands from within 5 Å. What stays behind was only relaxed, so a value is an upper bound, and can jump by several eV between members with the atom that was within reach and how well its hole heals. All the methods share those structures, so their agreement doesn't make such a jump a trend in etching. None has been checked against a measurement. RPBE, rev-vdW-DF2 and HSE06 are single points on the r²SCAN+rVV10 structures and lattice, and of those only rev-vdW-DF2 has dispersion. The cell keeps the untreated lattice, so a modified layer can be strained. Energies have no zero-point, thermal or spin–orbit terms, and none is a barrier."], "members": [{"member": "Cl", "note": "Bonds cut: 3 Ge–Si. It had 1 of its 1 ligand already. With the rest in its lowest known form it would be 4.73 eV in r²SCAN+rVV10.", "r²SCAN+rVV10": 5.52, "RPBE": 4.17, "rev-vdW-DF2": 4.82, "HSE06": 5.25}, {"member": "Br", "note": "Bonds cut: 3 Ge–Si. It had 1 of its 1 ligand already. With the rest in its lowest known form it would be 5.05 eV in r²SCAN+rVV10.", "r²SCAN+rVV10": 5.53, "RPBE": 3.99, "rev-vdW-DF2": 4.81, "HSE06": 5.19}, {"member": "I", "note": "Bonds cut: 3 Ge–Si. It had 1 of its 1 ligand already.", "r²SCAN+rVV10": 5.37, "RPBE": 3.48, "rev-vdW-DF2": 4.65, "HSE06": 4.85}], "agreement": {"margin": 0.03, "all methods": {"on_each_member's_sign": {"agree": 3, "disagree": 0}, "on_each_pair's_order": {"agree": 2, "disagree": 0, "too_close_to_tell": 1}}, "RPBE against r²SCAN+rVV10": {"on_each_member's_sign": {"agree": 3, "disagree": 0}, "on_each_pair's_order": {"agree": 2, "disagree": 0, "too_close_to_tell": 1}, "mean_difference": -1.59, "mean_absolute_difference_as_percent_of_the_mean_size": 29.1, "mean_absolute_difference_in_changes_between_members_as_percent_of_their_mean_size": 337.5}, "rev-vdW-DF2 against r²SCAN+rVV10": {"on_each_member's_sign": {"agree": 3, "disagree": 0}, "on_each_pair's_order": {"agree": 2, "disagree": 0, "too_close_to_tell": 1}, "mean_difference": -0.713, "mean_absolute_difference_as_percent_of_the_mean_size": 13.0, "mean_absolute_difference_in_changes_between_members_as_percent_of_their_mean_size": 12.5}, "HSE06 against r²SCAN+rVV10": {"on_each_member's_sign": {"agree": 3, "disagree": 0}, "on_each_pair's_order": {"agree": 2, "disagree": 0, "too_close_to_tell": 1}, "mean_difference": -0.377, "mean_absolute_difference_as_percent_of_the_mean_size": 6.9, "mean_absolute_difference_in_changes_between_members_as_percent_of_their_mean_size": 156.3}}}, {"quantity": "the energy to take off GeX(g), in eV", "methods_and_checks": ["r²SCAN+rVV10. Each value is one local removal from the lowest structure that a search found, with ligands from within 5 Å. What stays behind was only relaxed, so a value is an upper bound, and can jump by several eV between members with the atom that was within reach and how well its hole heals. All the methods share those structures, so their agreement doesn't make such a jump a trend in etching. None has been checked against a measurement. RPBE, rev-vdW-DF2 and HSE06 are single points on the r²SCAN+rVV10 structures and lattice, and of those only rev-vdW-DF2 has dispersion. The cell keeps the untreated lattice, so a modified layer can be strained. Energies have no zero-point, thermal or spin–orbit terms, and none is a barrier."], "members": [{"member": "Cl", "note": "Bonds cut: 2 Ge–Ge and 1 Ge–Si. It had 1 of its 1 ligand already. With the rest in its lowest known form it would be 4.63 eV in r²SCAN+rVV10.", "r²SCAN+rVV10": 5.09, "RPBE": 3.71, "rev-vdW-DF2": 4.44, "HSE06": 4.81}, {"member": "Br", "note": "Bonds cut: 2 Ge–Ge and 1 Ge–Si. It had 1 of its 1 ligand already. With the rest in its lowest known form it would be 4.72 eV in r²SCAN+rVV10.", "r²SCAN+rVV10": 5.1, "RPBE": 3.58, "rev-vdW-DF2": 4.43, "HSE06": 4.78}, {"member": "I", "note": "Bonds cut: 2 Ge–Ge and 1 Ge–Si. It had 1 of its 1 ligand already.", "r²SCAN+rVV10": 4.98, "RPBE": 3.21, "rev-vdW-DF2": 4.31, "HSE06": 4.5}], "agreement": {"margin": 0.03, "all methods": {"on_each_member's_sign": {"agree": 3, "disagree": 0}, "on_each_pair's_order": {"agree": 2, "disagree": 0, "too_close_to_tell": 1}}, "RPBE against r²SCAN+rVV10": {"on_each_member's_sign": {"agree": 3, "disagree": 0}, "on_each_pair's_order": {"agree": 2, "disagree": 0, "too_close_to_tell": 1}, "mean_difference": -1.56, "mean_absolute_difference_as_percent_of_the_mean_size": 30.8, "mean_absolute_difference_in_changes_between_members_as_percent_of_their_mean_size": 325.0}, "rev-vdW-DF2 against r²SCAN+rVV10": {"on_each_member's_sign": {"agree": 3, "disagree": 0}, "on_each_pair's_order": {"agree": 2, "disagree": 0, "too_close_to_tell": 1}, "mean_difference": -0.663, "mean_absolute_difference_as_percent_of_the_mean_size": 13.1, "mean_absolute_difference_in_changes_between_members_as_percent_of_their_mean_size": 16.7}, "HSE06 against r²SCAN+rVV10": {"on_each_member's_sign": {"agree": 3, "disagree": 0}, "on_each_pair's_order": {"agree": 2, "disagree": 0, "too_close_to_tell": 1}, "mean_difference": -0.36, "mean_absolute_difference_as_percent_of_the_mean_size": 7.1, "mean_absolute_difference_in_changes_between_members_as_percent_of_their_mean_size": 166.7}}}]}